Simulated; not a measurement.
{"formula": "Tl4Bi3MnS8", "space_group": "R-3m", "property": "magnetic ground state among collinear orders", "method": {"name": "r²SCAN+rVV10", "program": "dft", "known_error": "On metals of V to Ni other than oxides and halides in our tests, it told rightly whether a magnet has a net moment or is an antiferromagnet in 82 of 96, made strong magnets' net moments 14% too large on average, and gave moments to 13 of 22 that have no magnetic order. Its competing phases and elements may have used any of our builds. Put on one zero, their energies agreed within 0.13 meV per atom in nine of ten, but about one magnetic run in fifty ended in another state."}, "notes": ["The moments are spins alone, and a site's is that within a sphere whose radius is about 0.4 of its atom's shortest bond.", "A label such as S2 counts that element's sites, in the structure's order.", "The values with spin–orbit coupling rest on a further run, with no atom moved and the spins started along c. All the others leave it out.", "The polarisation is averaged over about 0.1 eV.", "Moments that are too large can reverse the polarisation's sign, as they do in iron.", "In our tests, without rVV10, r²SCAN made most magnetic metals' net moments too large, a few by over half. A weak moment can be several times too large, and even a large one may not be real.", "Without a U, r²SCAN+rVV10 can turn an insulating sulfide or selenide with moments into a metal, as r²SCAN did GaV₄S₈ in our tests, though most such metals had no gap in HSE06 either."], "caution": "Some of these results are doubtful; see the notes after them.", "values": {"magnetic_order": "ferromagnetic", "kind_of_order_is_decided_in_this_method": true, "net_moment_μB_per_formula_unit": 4.31, "magnetisation_T": 0.13, "site_moments_μB": {"Mn": 4.27, "S2": -0.03}, "spin_polarisation_at_fermi_level_percent": 48, "with_spin_orbit": {"sizes_of_spin_moments_μB": {"Mn": 4.27}, "net_spin_moment_μB_per_formula_unit": 4.4}, "without_it_on_the_same_k_points": {"sizes_of_spin_moments_μB": {"Mn": 4.28}, "net_spin_moment_μB_per_formula_unit": 4.42}, "list_of_orders": [{"order": "parallel spins", "energy_meV_per_magnetic_atom": 0}, {"order": "spins opposed in 1/3 of the Mn–Mn pairs at 8.03 Å and 1/6 at 8.56 Å", "energy_meV_per_magnetic_atom": 24}, {"order": "spins opposed in 2/3 of the Mn–Mn pairs at 8.03 Å and 2/3 at 8.56 Å", "energy_meV_per_magnetic_atom": 27}, {"order": "spins opposed in 2/3 of the Mn–Mn pairs at 8.03 Å and 1/3 at 8.56 Å", "energy_meV_per_magnetic_atom": 49}]}, "structure": {"cell": {"a": 8.025, "c": 21.576}, "sites": [["Tl", "3a", 0, 0, 0], ["Tl", "9e", 0.5, 0, 0], ["Bi", "9d", 0.5, 0, 0.5], ["Mn", "3b", 0, 0, 0.5], ["S", "6c", 0, 0, 0.2404], ["S", "18h", 0.1566, 0.8434, 0.5687]], "relaxed_in": "r²SCAN+rVV10", "starting_structure": "a calculated one from the Alexandria database"}, "ground_state": {"method": "r²SCAN+rVV10", "program": "dft", "energy_above_hull_meV_per_atom": 35}, "notes_on_the_results": {"notes": ["By their coarse meshes of k-points, the list's energies can be several meV off.", "This is the lowest state found from seven collinear starts. The list's distances and energies, per Mn, are from rougher runs with fewer k-points, on the structure relaxed from parallel spins. With the two compared states relaxed and with the full k-points, the best other state (spins opposed in 2/3 of the pairs at 8.03 Å and 2/3 at 8.56 Å) lies 19.3 meV per Mn higher. The list leaves out further states, from +51 up."]}}